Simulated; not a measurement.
{"series": "Knocking atoms off bare Al(111), then modified (added Br: 6 in the cell, or 7.3 per nm²), along the normal", "what_changes": "the kicked atoms", "about": "These values are gathered from the members' own records, and the series may have further members that aren't given here. A pair of members is compared in the methods that have both. The methods disagree on it if two put it in opposite orders, each by more than any stated margin, and it's otherwise too close to tell if one is within that margin. Signs are counted likewise. A percentage is null where the mean size is within the margin. Agreement between methods doesn't show that they're right.", "quantities": [{"quantity": "the least kick that takes it off, in eV", "methods_and_checks": ["Molecular dynamics in r²SCAN in VASP, on few k-points, with each threshold found to within 3%. Where surfaces are compared, each has one site, chosen for its few bonds to the host, and beside a foreign atom if any is. It needn't be the easiest site. A group's atoms all get the same velocity, and the threshold for a recoil of just one of them could be quite different. A sample was searched again in other functionals. Three thresholds in r²SCAN were checked against electron-beam damage. A threshold's largest part is the energy to free an atom, which was checked by 24 elements' cohesive energies, without zero-point or spin–orbit terms. In r²SCAN those are a mean of 0.36 eV (6%) off, and the differences between elements 0.51 eV (25%), of which 94% have the right sign. The three thresholds meet the marks that were set beforehand, but those differences miss theirs, of 20%, so a comparison between elemental solids is rough."], "members": [{"member": "AlBr₂ from atom 58, with 2 bonds to Br", "note": "AlBr₃ leaves. Its own record lists doubts.", "r²SCAN": 3.35, "PBEsol": 3.61, "RPBE": 1.36}, {"member": "Br from atom 61, with 1 bond to Al", "note": "Br₃Al leaves.", "r²SCAN": 3.72}]}, {"quantity": "the frozen removal energy, in eV", "methods_and_checks": ["In VASP, on few k-points. The energy to take the kicked atoms far away with every atom frozen, theirs and the slab's, as single points on the r²SCAN structure. The slab and the free atoms are each neutral, and each the lowest that a few starting spins led to. The other methods start from r²SCAN's electronic states, and only rVV10 has long-range dispersion. Nothing relaxes, so it's more than a desorption energy. It can't be measured."], "members": [{"member": "AlBr₂ from atom 58, with 2 bonds to Br", "note": "Its own record lists doubts.", "r²SCAN": 3.16, "r²SCAN+rVV10": 3.39, "PBEsol": 3.19, "RPBE": 2.49}, {"member": "Br from atom 61, with 1 bond to Al", "r²SCAN": 4.34, "r²SCAN+rVV10": 4.43, "PBEsol": 4.38, "RPBE": 3.93}], "agreement": {"margin": 0.1, "all methods": {"on_each_member's_sign": {"agree": 2, "disagree": 0}, "on_each_pair's_order": {"agree": 1, "disagree": 0}}, "r²SCAN+rVV10 against r²SCAN": {"on_each_member's_sign": {"agree": 2, "disagree": 0}, "on_each_pair's_order": {"agree": 1, "disagree": 0}, "mean_difference": 0.16, "mean_absolute_difference_as_percent_of_the_mean_size": 4.3, "mean_absolute_difference_in_changes_between_members_as_percent_of_their_mean_size": 11.9}, "PBEsol against r²SCAN": {"on_each_member's_sign": {"agree": 2, "disagree": 0}, "on_each_pair's_order": {"agree": 1, "disagree": 0}, "mean_difference": 0.035, "mean_absolute_difference_as_percent_of_the_mean_size": 0.9, "mean_absolute_difference_in_changes_between_members_as_percent_of_their_mean_size": 0.8}, "RPBE against r²SCAN": {"on_each_member's_sign": {"agree": 2, "disagree": 0}, "on_each_pair's_order": {"agree": 1, "disagree": 0}, "mean_difference": -0.54, "mean_absolute_difference_as_percent_of_the_mean_size": 14.4, "mean_absolute_difference_in_changes_between_members_as_percent_of_their_mean_size": 22.0}}}]}